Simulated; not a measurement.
{"formula": "SrAgIn11", "space_group": "C2/m", "property": "electric field gradients and quadrupole couplings", "method": {"name": "r²SCAN", "program": "dft", "known_error": "In our tests on 74 crystals, 83 quadrupole couplings of various elements lay typically 10% from the measured ones, and within 25% four times in five, though small ones can be far off."}, "notes": ["The gradients are for atoms at rest. Vzz is the tensor's principal value of largest size. A coupling is the size of eQVzz/h, for the isotope's tabulated quadrupole moment Q (Stone, IAEA, INDC(NDS)-0833, 2021). A site's number counts its element's sites in the structure's order.", "Spin–orbit coupling is left out, which can move the gradients at and beside In. In our tests it moved some heavy elements' by next to nothing, and Bi's in Bi₂Se₃ by over half."], "caution": "Some of these results are doubtful; see the notes after them.", "values": {"sites": {"Sr": {"Vzz_1e21_V_per_m2": 3.43, "asymmetry": 0.18, "isotope": "87Sr", "quadrupole_coupling_size_MHz": 25.3, "highest_NQR_line_MHz": 4.21}, "Ag": {"Vzz_1e21_V_per_m2": 1.76, "asymmetry": 0.08}, "In1": {"Vzz_1e21_V_per_m2": 4.04, "asymmetry": 0.14, "Vzz_axis": "at 87° to its shortest bond (to Ag)", "isotope": "115In", "quadrupole_coupling_size_MHz": 75.5, "highest_NQR_line_MHz": 12.6}, "In2": {"Vzz_1e21_V_per_m2": 8.07, "asymmetry": 0.07, "Vzz_axis": "at 72° to its shortest bond (to In)", "isotope": "115In", "quadrupole_coupling_size_MHz": 151, "highest_NQR_line_MHz": 25.1}, "In3": {"Vzz_1e21_V_per_m2": 7.06, "asymmetry": 0.51, "Vzz_axis": "at 75° to its shortest bond (to Ag)", "isotope": "115In", "quadrupole_coupling_size_MHz": 132, "highest_NQR_line_MHz": 21.5}, "In4": {"Vzz_1e21_V_per_m2": -6.69, "asymmetry": 0.67, "Vzz_axis": "at 42° to its shortest bond (to Ag)", "isotope": "115In", "quadrupole_coupling_size_MHz": 125, "highest_NQR_line_MHz": 20.0}}}, "structure": {"cell": {"a": 6.044, "b": 14.014, "c": 8.51, "beta": 104.51}, "sites": [["Sr", "2a", 0, 0, 0], ["Ag", "2d", 0, 0.5, 0.5], ["In", "2c", 0, 0, 0.5], ["In", "4e", 0.25, 0.25, 0], ["In", "8j", 0.1227, 0.3927, 0.2286], ["In", "8j", 0.2064, 0.1742, 0.3629]], "relaxed_in": "r²SCAN", "starting_structure": "a calculated one from the Alexandria database"}, "ground_state": {"method": "r²SCAN", "program": "dft", "energy_above_hull_meV_per_atom": 63, "magnetic_order": "none"}, "notes_on_the_results": {"notes": ["By Löwdin's projections, In2's p orbital along the axis of Vzz holds 0.54 electrons, and the two across it 0.67 each on average; In3's p orbital along the axis of Vzz holds 0.57 electrons, and the two across it 0.68 each on average; In4's p orbital along the axis of Vzz holds 0.67 electrons, and the two across it 0.55 each on average. These counts move charge from anions to cations, so they compare only between sites with like neighbours, and to about 0.03 electron. In our tests an imbalance of under 0.2 electron followed the gradient poorly.", "At Sr and Ag, a coarser mesh of k-points may change the gradient by up to a quarter, or by 0.04 × 10²¹ V/m² where it is small."]}, "run_times": {"this_property": ["r²SCAN single point with electric field gradients, 2 runs (13 atoms): 20 s (640 k-points) and 26 s (324 k-points) on 16 vCPUs.", "r²SCAN single point (13 atoms, 324 k-points): 16 s on 16 vCPUs (AMD EPYC).", "Together these used 17 vCPU-minutes."]}}